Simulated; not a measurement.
{"formula": "CaSn2As2", "space_group": "R-3m", "property": "Bader charges", "method": {"name": "r²SCAN+rVV10, with Bader's analysis of the density", "program": "our DFT code", "known_error": "In our tests on over 100 crystals, our DFT code's and VASP's mean charges of an element differed by 0.01 e in the median, and by about 0.3 e at most, in perchlorates, where our DFT code's match a calculation with all the electrons."}, "notes": ["A Bader charge is not an oxidation state: in a salt it's usually smaller, and in an alloy it also counts how the atoms share the space.", "Our own script averages the atoms' charges, and gives any maximum of the density on a bond between two like atoms of a non-metal or metalloid to those atoms.", "Electrons between the atoms, as in an electride, count as an atom's unless the density has a maximum there.", "The values leave out spin–orbit coupling."], "structure": {"cell": {"a": 4.156, "c": 26.005}, "sites": [["Ca", "3a", 0, 0, 0], ["Sn", "6c", 0, 0, 0.2102], ["As", "6c", 0, 0, 0.403]], "relaxed_in": "r²SCAN+rVV10", "starting_structure": "a calculated one, made by putting other elements into a structure from the Materials Project or the Crystallography Open Database and relaxing it with the learned potential PET-OMat"}, "values": {"mean_charges_e": {"Ca": 1.43, "Sn": 0.54, "As": -1.25}, "mean_basin_volumes_Å3": {"Ca": 14.4, "Sn": 25.3, "As": 32.4}}, "ground_state": {"method": "r²SCAN+rVV10", "program": "our DFT code", "energy_above_hull_meV_per_atom": 0, "magnetic_order": "none"}, "run_times": {"this_property": ["Our DFT code, r²SCAN+rVV10 single point with Bader charges (5 atoms, 722 k-points): 16 s on 4 vCPUs (AMD EPYC)."]}}